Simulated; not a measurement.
{"formula": "WC", "space_group": "P-6m2", "property": "dilute substitutional solute", "of": {"solute": "Ni"}, "method": {"name": "r²SCAN supercell, relaxed in a fixed cell and corrected for its strain", "program": "dft", "known_error": "In pure non-magnetic metals, plain r²SCAN missed 22 measured heats of solution by 0.13 eV on average and up to 0.5, 32 changes of volume by 0.6 Å³ and up to 3.8, with transition metals' the worst, and 18 bindings with a vacancy by 0.07 eV and up to 0.2, and all three heats at saturation were 0.3 to 0.7 eV too high; no compound was checked."}, "notes": ["One atom of Ni took the place of one of W or C in a supercell of 64 atoms that repeats every 9.6 Å, and the atoms were relaxed in the fixed cell. Each of two unlike sites was calculated.", "No site between the atoms was calculated. Each relaxation kept its starting symmetry, so a lower form with less would have been missed. Zero-point motion and the entropy of vibrations are left out.", "The values leave out spin–orbit coupling."], "structure": {"cell": {"a": 2.912, "c": 2.836}, "sites": [["W", "1a", 0, 0, 0], ["C", "1d", "1/3", "2/3", 0.5]], "relaxed_in": "r²SCAN", "starting_structure": "a measured one from the Crystallography Open Database"}, "values": {"replaces": "W", "heat_of_solution_from_its_element_eV": 3.17, "chemical_potential_of_the_replaced_atom_for_that_heat_from_its_element_eV": -0.35, "heat_of_solution_at_saturation_eV": 3.17, "change_of_volume_Å3_per_solute_atom": -2.3}, "ground_state": {"method": "r²SCAN", "program": "dft", "energy_above_hull_meV_per_atom": 0, "magnetic_order": "none"}, "notes_on_the_results": {"notes": ["Its heat of solution on W is 3.17 eV, counted from ferromagnetic fcc Ni (space group Fm-3m). That is for the growth of the host that favours the solute most, with a chemical potential, counted from the element at 0 K, of −0.35 eV for W, in equilibrium with elemental C. It would be 5.14 eV on C, in the growth that favours each. None of the compounds of Ni that were calculated would form first in that growth, so the heat at saturation is the same. The higher that is, the less dissolves.", "Relaxing moves the nearest atoms: 6 C by 0.06 Å outwards on average. By the cell's stress and the host's bulk modulus, each atom of Ni would shrink the crystal by 2.3 Å³, or 22% of a mean atom's volume. The Ni has next to no moment."]}, "run_times": {"this_property": ["Choice of a supercell: 3 s on 16 vCPUs (AMD EPYC).", "r²SCAN single point, 3 runs (2 atoms, 6,912 k-points): 9 to 16 s each on 4 vCPUs (Intel Xeon), summing to 40 s.", "r²SCAN single point, 4 runs (64 atoms): from 48 s (3×3×3 k-mesh, spin-polarised) to 2.0 min (6×6×6 k-mesh) on 16 vCPUs (AMD EPYC), summing to 5.9 min.", "r²SCAN relaxation in a fixed cell, 4 runs (64 atoms, 3×3×3 k-mesh): from 31 s (6 steps) to 38 s (4 steps) on 16 vCPUs (AMD EPYC), summing to 2.4 min.", "Together these used 2.3 vCPU-hours.", "Its runs, timed or not, include those on the perfect crystal, but not any shared ones behind its elements' energies and its competing phases."]}}